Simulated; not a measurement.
{"formula": "CrFeGaC", "space_group": "P-3m1", "property": "magnetic moments under pressure", "method": {"name": "r²SCAN, from cells of slightly less and more volume with the shape and atoms relaxed, at 0 K", "program": "dft", "known_error": "In our tests of r²SCAN on three strongly magnetic metals, the net moment's fall with pressure was within 12% of the measured one in two of them, but three times too small in YFe₂, and in 29 crystals whose d ln m/d ln V was 1 or more, another meta-GGA found no magnetic order in half, and typically differed by a factor of two in the rest."}, "notes": ["The remaining notes are on the crystal's structure and ground state.", "r²SCAN puts the magnetic metals Cr, Fe and Co too low in energy beside many of their compounds, so one that has been made can seem unstable, most of all where that element is among its competing phases.", "r²SCAN can give a metal moments that are too large, or that the real one lacks, and can choose the wrong order."], "caution": "The crystal's structure or ground state is in some doubt; see the notes after the results.", "structure": {"cell": {"a": 2.916, "c": 12.338}, "sites": [["Cr", "2d", "1/3", "2/3", 0.0857], ["Fe", "2d", "1/3", "2/3", 0.4206], ["Ga", "2d", "1/3", "2/3", 0.7412], ["C", "1a", 0, 0, 0], ["C", "1b", 0, 0, 0.5]], "relaxed_in": "r²SCAN", "starting_structure": "a calculated one from the Open Quantum Materials Database"}, "values": {"log_moment_slope_with_log_volume": 1.09, "hydrostatic_bulk_modulus_GPa": 159}, "ground_state": {"method": "r²SCAN", "program": "dft", "energy_above_hull_meV_per_atom": 117, "magnetic_order": "antiferromagnetic"}, "notes_on_the_results": {"notes": ["With 2% less and more volume (steps of 0.02 in ln V), and the shape and atoms relaxed, in the same magnetic order, the pressure changes by +3.31 and −3.05 GPa, which is a bulk modulus of 159 GPa. Each 1% of volume changes a by 0.33% and c by 0.34%.", "The integral of the spin density's size, which is 1.10 μB per atom, changes by −2.24% when squeezed and by +2.11% when stretched, so d ln m/d ln V is 1.09.", "The remaining notes are on the crystal's structure and ground state.", "Against the structure on which the magnetic orders were first compared, the lowest one's relaxation strains the crystal by up to 1.2% and shifts atoms by up to 0.05 Å."]}, "run_times": {"this_property": ["r²SCAN relaxation in a fixed cell, 5 runs (16 atoms, 578 k-points, spin-polarised): from 12 s (2 steps) to 40 s (3 steps) on 16 vCPUs, summing to 1.9 min."]}}